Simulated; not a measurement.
{"formula": "Gd", "space_group": "P6_3/mmc", "property": "the elastic constants, and the bulk, shear and Young's moduli", "method": {"name": "small strains, starting from the crystal as relaxed in LAK", "program": "VASP 6.6.1", "run_in": "LAK", "as_run": ["VASP strained the relaxed crystal, in LAK."], "in_general": "The cell is strained slightly along each independent direction, its atoms are relaxed, and the elastic constants are read from the stresses, in the ground state's own method and magnetic order. The moduli are Hill's means for a dense polycrystal at 0 K. They say how a perfect crystal gives at first, and nothing of when it yields or breaks. Our DFT code, VASP or ABINIT gives the forces and stresses, and our own scripts fit the constants to them. Outside our DFT code they also relax the atoms, and they correct VASP's stress for its cutoff."}, "notes": ["VASP strained the relaxed crystal, in LAK."], "values": {"bulk_modulus_in_GPa": 40, "shear_modulus_in_GPa": 27, "Young's_modulus_in_GPa": 66}, "structure": {"cell": {"a": 3.708, "c": 6.008}, "sites": [["Gd", "2c", "1/3", "2/3", 0.25]], "relaxed_in": "LAK", "starting_structure": "a measured one from the Crystallography Open Database"}, "notes_on_the_results": {"notes": ["Elastic constants in GPa (atoms relaxed under strains of about 2%, x along a and y in the plane of a and b): C₁₁ = 77.2, C₁₂ = 29.2, C₁₃ = 14.5, C₃₃ = 89.9, C₄₄ = 25.4.", "A polycrystal, by Hill's mean: bulk modulus 40.1 GPa, shear modulus 27.0 GPa, Young's modulus 66.1 GPa, Poisson's ratio 0.22."]}, "run_times": {"this_calculation": ["The learned potential PET-OMat, finite-difference Hessian to precondition DFT's relaxation, 5 runs (2 atoms): 1 to 13 s each on 4 vCPUs (AMD EPYC), summing to 28 s.", "VASP, LAK relaxation in a fixed cell for the elastic constants, 3 runs (2 atoms, 6,776 k-points, spin-polarised, 1 step): 11 to 12 min each on 16 vCPUs, summing to 33 min.", "VASP, LAK relaxation in a fixed cell for the elastic constants, 2 runs (2 atoms, 6,776 k-points, spin-polarised, 3 steps): 85 min to 1.7 h each on 32 vCPUs.", "Together these used 109 vCPU-hours."]}}